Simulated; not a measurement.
{"formula": "Cd8Te7Se", "space_group": "F-43m", "property": "point defect", "of": {"defect": "Li on Cd's site", "site": ["Cd", "16e", 0.6201, 0.6201, 0.6201]}, "method": {"name": "HSE06 supercell at one k-point, with the atoms relaxed from where r²SCAN+rVV10 left them after a search in PBEsol, and corrected for its size, with r²SCAN+rVV10's changes of energy in a larger supercell of 128 atoms", "program": "VASP 6.6.1, with our DFT code for the band gap and the permittivities, and pydefect 0.10.1 for the correction", "known_error": "Only two deep acceptors' levels were checked, which were 0.06 and 0.13 eV deeper than measured; those tests had no larger supercell and no relaxation in the hybrid."}, "notes": ["Only the nearest neighbours are listed, so longer bonds may be left out. An element's sites are numbered in the order in which the structure lists them.", "A shallow level's depth isn't the hybrid's own, since the model takes its mass and permittivity from the study in r²SCAN.", "The remaining notes are on the crystal's structure and ground state.", "Without spin–orbit coupling, a narrow gap in r²SCAN+rVV10 of a compound of Sb, Te, Hg or Tl can be too wide as well as too narrow.", "With spin–orbit coupling a gap in r²SCAN+rVV10 is usually too narrow, so it needn't be nearer the real one than the gap without."], "caution": "Some of these results are doubtful; see the notes after them.", "values": {"host_band_gap_eV": 1.4, "stable_charges": [0, -1], "transition_levels": [{"charges": "0/-1", "above_valence_band_eV": 0.08, "below_conduction_band_eV": 1.32, "kind": "shallow acceptor"}]}, "structure": {"cell": {"a": 12.931}, "sites": [["Cd", "16e", 0.1254, 0.1254, 0.1254], ["Cd", "16e", 0.6201, 0.6201, 0.6201], ["Te", "4a", 0, 0, 0], ["Te", "24g", 0.5011, 0.25, 0.25], ["Se", "4b", 0.5, 0.5, 0.5]], "relaxed_in": "r²SCAN+rVV10", "starting_structure": "an ordered model of a disordered alloy, made by putting other elements into a structure from the Materials Project or the Crystallography Open Database and relaxing it with the learned potential PET-OMat"}, "ground_state": {"method": "r²SCAN+rVV10", "program": "our DFT code", "energy_above_hull_meV_per_atom": 7, "magnetic_order": "none"}, "notes_on_the_results": {"notes": ["Charges from +1 to −1 were calculated, in a supercell of 64 atoms whose images lie 12.9 Å apart. There, at one mean-value k-point, away from Γ, VASP relaxed 20 defect structures with PBEsol, and then, with r²SCAN+rVV10, the best at each charge that the defect held. A relaxation stops, often at its first step in the second functional, once it is predicted to gain under 4 meV more in the first or 8 meV in the second, and that gain is counted. One that runs out of steps may have up to 50 meV left. The size correction (after Kumagai and Oba) uses a static permittivity of 10.5. Each of two sites of Cd had its own search through the charges. The numbers here are for the site Cd2, on which the defect costs least in r²SCAN+rVV10, to within 0.05 eV, at a charge of −1.", "VASP then relaxed the perfect cell and three of the defect's structures in HSE06, on the same lattice but without dispersion forces. The perfect cell's atoms moved by up to 0.01 Å, which gained 0.00 eV, and the defect's structures were given the same moves beforehand. The valence-band top is the perfect cell's highest level, moved by r²SCAN's step from its k-point to the true top. The gap of 1.40 eV is HSE06's by our DFT code on r²SCAN's structure, plus the 0.01 eV by which relaxing widened it at the cell's k-point. These values leave out spin–orbit coupling, which narrows the ground state's gap by 0.25 eV.", "With r²SCAN+rVV10, VASP also relaxed the states that are stable or nearly so in a larger supercell, of 128 atoms whose images lie 18.3 Å apart, and corrected them likewise. That changed their energies by 0.00 eV at −1. HSE06 wasn't run in that cell, and its energies at those charges are given the same changes.", "As the Fermi level rises through the gap, the defect's charge goes from 0 to −1. (0/−1) is shallow: no deeper state of its hole was found, and a hydrogen-like model with a calculated band mass of 0.61 free-electron masses binds it by roughly 0.076 eV. No positive state was found to be stable in the gap (though the crossing (+1/−1) lies only 0.01 eV inside the valence band).", "Counting from the valence-band top, the study from r²SCAN+rVV10's energies, in HSE06's gap of 1.39 eV on r²SCAN's structure, has (0/−1) shallow, about 0.076 eV from the valence-band top by a hydrogen-like model.", "At a charge of −1, it has 1 Se at 2.57 Å and 3 Te at 2.78 Å, where Cd had 1 Se at 2.70 Å and 3 Te at 2.83 Å.", "At a charge of +1 it can rearrange, but the best such structure that was found misses being stable by 0.09 eV where it comes nearest: it has 1 Se at 2.44 Å and 3 Te at 2.67 to 2.86 Å, where Cd had 1 Se at 2.70 Å and 3 Te at 2.83 Å, and lies 0.7 Å off the site, and 2 Te atoms have moved 0.8 to 1.0 Å off their sites.", "In HSE06 some of the charge is in a band at a charge of 0, so that state is left out.", "The defect's own relaxation in HSE06 gained 0.02 eV at +1 and 0.00 eV at −1.", "The levels on the other site are only for information, and are from r²SCAN+rVV10's energies in the first supercell, counted from HSE06's valence-band top. On Cd1 it costs 0.12 eV more in mid-gap, and has (0/−1) shallow, about 0.076 eV from the valence-band top by a hydrogen-like model.", "These further numbers aren't settled. A state at a charge of 0 isn't counted, since some of the charge is in a band. If it is counted, then by HSE06's own states, at +1, 0 and −1, (0/−1) lies 0.11 eV above the valence-band top. The energy of so spread a hole depends on the cell. At its one k-point, the perfect crystal's highest filled level lies 0.11 eV below the valence-band top, and the hole gains up to 0.06 eV by exchange with itself.", "The remaining notes are on the crystal's structure and ground state.", "The ground state's band edges weren't searched for again with spin–orbit coupling, so its gap with that may be too wide."]}, "run_times": {"this_property": ["Our DFT code, r²SCAN single point, 2 runs (16 atoms): 13 s (16 k-points) and 24 s (4×4×4 k-mesh) on 4 vCPUs (AMD EPYC).", "Our DFT code, r²SCAN single point with band energies, 3 runs (16 atoms): from 15 s (16 k-points, bands at 2 k-points) to 37 s (16 k-points, bands at 22 k-points) on 4 vCPUs (AMD EPYC), summing to 67 s.", "Our DFT code, HSE06 single point with band energies (16 atoms, 3×3×3 k-mesh, bands at 1 k-point): 1.8 min on 16 vCPUs (AMD EPYC).", "Our DFT code, r²SCAN DFPT Γ-point phonons, permittivity and Born charges with their ground state (16 atoms, 4×4×4 k-mesh, 6×6×6 k-mesh for the density and further k-points of its own for the field's response): 3.1 min on 16 vCPUs (AMD EPYC).", "pydefect, finite-size charge corrections, 21 runs: 2 to 3 s each on 4 vCPUs, summing to 48 s.", "Its runs, timed or not, include those on the perfect crystal, and the semilocal search for the defect's structures."]}}